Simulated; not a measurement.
{"property": "adsorption energy", "adsorbate": "Cl", "adsorbate_name": "chlorine atom", "adsorbate_formula": "Cl", "surface": "a free sheet of graphene", "series": ["Adsorption of single atoms on a free sheet of graphene, changing the element", "Adsorption of Cl on layered materials, changing the material"], "definition": "The energy of the slab with one adsorbate, less those of the relaxed clean slab and the free adsorbate, so that a negative one means binding. It has no zero-point, thermal or spin–orbit term.", "method": "Plane-wave PAW DFT, with a dipole correction and Gaussian smearing of 0.2 eV, extrapolated to none. r²SCAN+rVV10 relaxed the slabs at a cutoff of 570 eV with a shifted 3×3 mesh. rev-vdW-DF2 and RPBE-D3 are self-consistent single points on those structures, at 510 eV. D3 is the dftd3 library's, with zero damping for RPBE. The free adsorbate is in a box, at Γ with 0.01 eV of smearing. The DFT code's cutoffs are the middle of a smooth edge, and its single points have its search for lower electronic states. Its runs with the adsorbate are spin-polarised, with a free moment.", "slab": "The sheet has the bulk crystal's lattice, and one atom is held so that it can't drift. Its cell has 50 C, and one adsorbate on one side, which is 0.77 per nm².", "search": "The learned potential PET-MAD with D3 and another learned potential proposed poses from 128 starts and 8 further moves. DFT took a few steps in 5 trials, and went on to relax 2. The search didn't look for reactions with the surface or for sites beneath it, which may lie lower. Starts were put in contact, so a barrier may lie between the gas and a structure here.", "known_errors": "Against 9 measured energies of hydrocarbons, N₂ and CO on graphite or graphene, r²SCAN+rVV10 passed our check. It missed them by 0.01 eV on average (3% of their mean), and changes between like cases by 0.02 eV (7%). The other methods' errors in the energies were 6% in rev-vdW-DF2 and 6% in RPBE-D3. None of those adsorbates had Cl, so this case counts as unchecked. In 76 adsorptions of molecules on silicon and, less often, its oxide and nitride, mostly weak ones, the mean differences from our values corrected to CCSD(T) were 8% (0.05 eV) for r²SCAN+rVV10, 10% for rev-vdW-DF2, 12% for ωB97M-V, 15% for RPBE-D3 and 17% for HSE06-D3. In 70 random cases, two searches that were at least as thorough as this one differed by over 0.05 eV in five (by up to 1.2 eV, or about 50%), and in a sixth only one of them found a minimum with the molecule whole. So a lower structure is missed in a few per cent or more. In 25 cases, 1.3 to 2 times the area moved the energy by 0.02 eV on average (1%), and 0.19 at most. In 27 cases on nine crystalline faces, a slab half as thick again moved it by 0.01 eV on average (1%) and 0.08 at most, but on rutile TiO₂(110) the thickness moved it by up to 0.3 eV (12%).", "adsorption_energy_eV": {"r²SCAN+rVV10": -0.84, "rev-vdW-DF2": -0.99, "RPBE-D3": -0.93}, "agreement": "The 3 functionals agree on the sign. They span 0.15 eV, or 18% of r²SCAN+rVV10's value.", "the_same_from_half_of_Cl2_eV": {"r²SCAN+rVV10": 0.47, "rev-vdW-DF2": 0.42, "RPBE-D3": 0.37}, "in_r²SCAN+rVV10": {"geometry": {"about": "A bond here is a distance within 0.4 Å of the sum of two covalent radii, or 0.3 Å with H.", "binding": "No atom of it is within bonding distance of the surface, and it has no ordinary hydrogen bond.", "pair_that_comes_nearest_to_a_bond_ang": {"adsorbate Cl to surface C": 2.91}, "height_of_its_lowest_Cl_over_the_outermost_C_ang": 2.89, "largest_move_in_the_slab_but_for_H_ang": {"C": 0.02}, "shortest_distance_to_its_periodic_images_ang": 12.27}, "parts_of_the_energy_eV": {"straining_the_slab": 0.0, "joining_the_two_in_those_shapes": -0.84}, "rVV10's_term_within_the_whole_eV": -0.09, "bader_charges_e": {"net_on_the_adsorbate's_atoms": -0.49}, "work_function_clean_and_covered_eV": [4.27, 6.07], "moments_muB": {"free_adsorbate": 1.0, "clean_slab": 0.0, "slab_with_the_adsorbate": 0.5, "of_which_on_the_adsorbate_by_hirshfeld": 0.43}, "vibrations": {"about": "Harmonic and unscaled. The slab is fixed. Modes against the surface are rough, and those under 100 cm⁻¹ aren't listed.", "change_of_zero_point_energy_on_adsorption_eV": 0.01}, "structure": {"about": "In Å, from the slab's nearest atom, with z along the outward normal.", "cell_ang": [[12.274, 0.0, 0.0], [-6.137, 10.629, 0.0], [0.0, 0.0, 17.0]], "adsorbate": ["Cl -0.05 0.02 2.91"], "nearest_atoms_of_the_slab": ["C 0.00 0.00 0.00", "C -1.23 -0.71 0.00", "C 0.00 1.42 0.00", "C 1.23 -0.71 -0.01", "C -2.45 0.00 0.01", "C -1.23 2.12 0.01", "C -1.23 -2.12 0.00", "C 1.23 2.13 0.01", "C 1.23 -2.12 0.00", "C 2.45 0.00 0.00"]}}, "orbital_levels_from_the_vacuum_eV": {"about": "An empty level within 1.2 eV of the vacuum is left out.", "r²SCAN+rVV10": {"free_adsorbate": {"highest_filled": -8.41, "lowest_empty": -7.13}}}, "runs_below": "They are those on the slab with its adsorbate, and any that ran out of memory. The references' had like inputs, and are left out with their warnings. The first steps were stopped after six on purpose, which the DFT code can call a failure.", "run_times": ["relaxations with a learned potential, and not DFT (51 atoms): 3 s on one shared H100.", "search for poses with the learned potential PET-MAD-S 1.6.0 and D3 (51 atoms): 638 s on 16 vCPUs (AMD EPYC).", "r²SCAN+rVV10 first steps from several poses in the DFT code, 2 runs (51 atoms): 293 to 617 s each on 8 vCPUs (AMD EPYC, Intel Xeon).", "r²SCAN+rVV10 relaxation (51 atoms): 246 s on 8 vCPUs (AMD EPYC).", "r²SCAN+rVV10 forces at displaced structures, for vibrations, in the DFT code (51 atoms): 651 s on 8 vCPUs (AMD EPYC).", "r²SCAN+rVV10 single point (51 atoms): 174 s on 8 vCPUs (AMD EPYC).", "rev-vdW-DF2 and RPBE single points (51 atoms): 157 s on 8 vCPUs (AMD EPYC)."]}